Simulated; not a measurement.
{"formula": "Y2Mn4Ga3C3", "space_group": "C2", "property": "plasma frequency and Fermi velocity", "method": {"name": "r²SCAN", "program": "The DFT code and BoltzTraP2 26.3.1", "known_error": "In our tests on 28 metals, its plasma frequencies missed the measured ones by 13% in the median and were mostly too high, most of all in the magnets Fe and FeSn, at 1.7 and 2.6 times the measured."}, "notes": ["BoltzTraP2 interpolated the bands from 468 irreducible k-points. The sums over the Fermi surface are at 300 K, without spin–orbit coupling. The plasma frequency is Drude's, unscreened. All electrons are taken to have one mean free path λ, which isn't calculated. Correlations that make electrons heavier are left out.", "These are the figures of the magnetic order that is given, and can change much with that order.", "The remaining notes are on the crystal's structure and ground state.", "r²SCAN can give a metal moments that are too large, or that the real one lacks, and can choose the wrong order."], "caution": "The crystal's structure or ground state is in some doubt; see the notes after the results.", "values": {"plasma_frequency_eV": 1.91, "rms_fermi_velocity_1e5_m_per_s": 2.42, "resistivity_times_mean_free_path_1e-16_ohm_m2": 36.6, "lowest_plasma_frequency_eV": 1.11, "highest_plasma_frequency_eV": 2.2, "resistivity_times_mean_free_path_along_best_axis_1e-16_ohm_m2": 28.7, "resistivity_times_mean_free_path_along_worst_axis_1e-16_ohm_m2": 80.3, "spin_polarisation_of_current_percent": 11}, "structure": {"cell": {"a": 9.285, "b": 5.351, "c": 13.516, "beta": 103.12}, "sites": [["Y", "4c", 0.0407, 0, 0.1308], ["Y", "4c", 0.0409, 0.1604, 0.6318], ["Mn", "4c", 0.107, 0.4927, 0.8227], ["Mn", "4c", 0.1105, 0.6796, 0.3244], ["Mn", "4c", 0.2285, 0.4988, 0.1775], ["Mn", "4c", 0.2322, 0.6518, 0.6755], ["Ga", "2a", 0, 0.5079, 0], ["Ga", "2b", 0, 0.6525, 0.5], ["Ga", "4c", 0.2453, 0.2432, 0.9993], ["Ga", "4c", 0.2458, 0.9177, 0.5006], ["C", "4c", 0.0863, 0.3558, 0.2468], ["C", "4c", 0.095, 0.812, 0.7528], ["C", "4c", 0.2438, 0.3222, 0.7554]], "relaxed_in": "r²SCAN", "starting_structure": "a calculated one from the Open Quantum Materials Database"}, "ground_state": {"method": "r²SCAN", "program": "dft", "energy_above_hull_meV_per_atom": 15, "magnetic_order": "ferrimagnetic", "kind_of_order_is_decided_in_this_method": false}, "notes_on_the_results": {"notes": ["The plasma frequency is 1.11 eV at 3° from the normal to the ab plane and 2.20 across that direction, with a root mean square of 1.91.", "The resistivity times λ is 28.7 × 10⁻¹⁶ Ω m² along b, 28.8 at 2° from a and 80.3 at 2° from the normal to the ab plane, with a harmonic mean of 36.6.", "The mean plasma frequency is 1.42 eV for the majority spin and 1.27 eV for the minority spin, which add in squares. In these sums the two spins have 0.17 and 0.15 states per eV and atom, with root-mean-square velocities of 2.47 and 2.36 × 10⁵ m/s. With one relaxation time, the current's spin polarisation is 11%, in favour of the majority spin.", "The remaining notes are on the crystal's structure and ground state.", "The crystal's relaxation began in space group C2/c with 24 atoms in the primitive cell, and didn't keep that symmetry.", "The magnetic order is undecided, since the lowest states are too close to rank with confidence.", "Against the structure on which the magnetic orders were first compared, the lowest one's relaxation shifts atoms by up to 0.11 Å."]}, "run_times": {"this_property": ["r²SCAN single point with band energies, 6 runs (24 atoms, 288 k-points, spin-polarised): from 1.7 min (bands at 70 k-points) to 4.2 min (bands at 320 k-points) on 16 vCPUs (AMD EPYC), summing to 17 min.", "BoltzTraP2, band interpolation and Boltzmann transport, 3 runs (24 atoms, 15 bands): from 3 s (70 irreducible k-points) to 4 s (468 irreducible k-points) on 4 vCPUs (AMD EPYC), summing to 11 s.", "Together these used 4.7 vCPU-hours."]}}